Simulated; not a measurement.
{"material": "amorphous SiO₂/largely crystalline HfO₂ with an oxide layer of 75% Dy and 25% Ti", "family": "dipole layers between amorphous silica and largely crystalline hafnia", "design": {"dopant": "Dy", "codopant": "Ti", "share": 25}, "added_cations_1e14_per_cm2": {"Dy": 5.44, "Ti": 1.81}, "method": "Learned potentials made this structure. NEP89 quenched the two films, and PET-MAD relaxed them, and then, with every mass set to 25 u, melted the middle of the stack at 5000 K, held it at 3200 K for 4.5 ps, cooled it to 1400 K in 9 ps and then to 100 K, and relaxed it. r²SCAN in our DFT code at 500 eV (PAW, Γ point, dipole correction) then relaxed it for up to 12 steps, towards 0.12 eV/Å. Atoms tagged 0 stayed where the potentials put them, and those tagged 2 moved as one body. The undoped stacks' and crystalline oxides' values were calculated beforehand in our DFT code, with the same PAW files. A threshold shift is the vacuum step of a blank, which is the same stack with a layer of HfO₂, less this stack's. The learned potential is poor for open 4f shells, so it melted Y in place of Dy, and only the DFT relaxation tells the two apart. There Dy is trivalent, with its 4f electrons held in the core, so their levels are left out of the gap.", "check_against_measurements": "This method missed its check: for six elements, differences between mean shifts were 0.32 V off, where 0.25 was allowed and predicting no change gives 0.44. That supports a large change's direction, and not its size. The other quantities are unchecked. Measured with Dy alone, in other stacks: about −0.25 V from a 1 nm cap, of which an unknown share reached the interface (Van Elshocht et al., Journal of Vacuum Science and Technology B 27, 209, 2009). Measured with Ti alone, in other stacks: about +0.25 V for 1 nm of its oxide (Maeng et al., Applied Physics Letters 96, 082905, 2010).", "limits": "There is no silicon channel, gate metal or fixed charge, and the layer was put at the interface by hand. The potentials have no explicit long-range electrostatics. PET-MAD's energies favour large dipoles more than r²SCAN's do, so it probably exaggerates differences between layers. The slab's free faces can set its gap. The melt's height is fixed by an assumed volume for each oxide, which the added thickness mostly repeats.", "note": "This is one small glass. Its step scatters from glass to glass by 0.6 to 1.2 V, depending on the layer, so only the mean of many is a prediction. A state's shares are as our DFT code divides it among the atoms, and another division would give other shares.", "caution": "Some of these results are doubtful; see the notes after them.", "zero_of_the_shifts": "The blank only adds HfO₂ to HfO₂, which should shift nothing, yet its vacuum step lies 0.26 ± 0.05 V from that of the stack with no layer, for an unknown cause. So the zero of these shifts is unsure by about that much, and those from the blank were mostly more negative than the measured ones. This layer's mean shift is negative from the blank and positive from the stack with no layer, so the calculation doesn't show which way it moves a threshold.", "threshold_shift_of_all_cells_V": {"mean": -0.188, "standard_error": 0.069, "cells": 127, "mean_from_the_stack_with_no_layer": 0.077}, "r2SCAN": {"vacuum_step_hafnia_less_silica_eV": -2.491, "slab_gap_eV": 1.714, "highest_filled_state_shares": {"O": 0.93, "Si": 0.06, "Hf": 0.0, "Dy": 0.0, "Ti": 0.0}, "lowest_empty_state_shares": {"O": 0.21, "Si": 0.0, "Hf": 0.06, "Dy": 0.01, "Ti": 0.72}, "threshold_shift_V": 0.899, "largest_force_left_eV_per_angstrom": 0.094, "dopants": {"Dy": {"effective_coordination_number": 5.04, "oxygen_bond_angstrom": 2.244, "share_of_its_oxygens_on_Si": 0.4, "share_of_its_oxygens_on_Hf": 0.64}, "Ti": {"effective_coordination_number": 4.9, "oxygen_bond_angstrom": 1.892, "share_of_its_oxygens_on_Si": 0.0, "share_of_its_oxygens_on_Hf": 0.9}}, "Si_O_Si_bridges": 42, "oxygens_on_one_Si": 12, "O_O_bonds": 0}, "structure_from_the_learned_potentials": {"cell_angstrom": [10.5, 10.5, 29.0], "elements": "O O O Si O Si O Si O O O Si Si O Si O Si O O Si O O O Si Si O O O Si Si O Si O Si O Si O Si O Si O O Si O Si O O O O Si O O O O O O O O O O Si O Si O Si O O O O O Si O O O O O Hf O Hf Hf Hf Hf O O O O Hf O O Hf O O Hf O O Hf O O Hf O O O Hf O O O O Hf O Hf Hf O O O Hf O Hf O Hf O Hf O O Hf O O O O O O O O O O Hf Hf O Hf O Hf O O Hf O O O Dy O Dy O O O Dy O Dy Ti O Ti Dy O O Dy O O O", "tags": "000101100101110000010110110111000110101010011011010010101100001101010001111121112211212122222212221121112121221222111212111222212112112122122112111111111111111111111", "positions_angstrom": [[5.747, 2.725, 7.612], [1.735, 3.892, 5.643], [0.318, 4.396, 7.79], [6.283, 2.982, 9.127], [6.294, 5.914, 7.472], [4.209, 3.634, 11.573], [9.663, 3.205, 10.002], [0.259, 4.372, 6.162], [9.318, 0.576, 5.381], [8.65, 7.186, 15.013], [5.131, 6.697, 5.376], [10.187, 7.002, 11.008], [10.498, 4.436, 9.397], [1.796, 4.553, 13.986], [8.843, 1.992, 6.042], [10.344, 5.91, 5.759], [7.461, 5.685, 8.574], [9.013, 8.357, 6.021], [1.593, 8.544, 7.745], [5.78, 8.055, 8.647], [6.5, 4.325, 5.421], [5.13, 8.68, 10.113], [9.278, 1.044, 14.35], [5.953, 2.95, 6.023], [1.68, 8.221, 9.324], [9.018, 7.576, 11.954], [3.918, 0.04, 8.608], [9.696, 5.726, 10.065], [2.192, 5.706, 10.755], [4.038, 9.92, 10.085], [9.634, 3.344, 5.552], [9.035, 6.769, 6.223], [1.346, 0.962, 8.414], [1.788, 3.102, 13.4], [5.216, 3.485, 12.807], [6.416, 5.857, 5.842], [0.202, 8.159, 9.977], [2.049, 9.017, 6.263], [7.228, 1.829, 9.764], [10.226, 0.905, 8.445], [6.695, 6.717, 9.66], [4.352, 7.884, 7.715], [3.193, 3.701, 6.371], [2.456, 6.807, 9.581], [8.161, 6.408, 16.296], [0.735, 9.336, 5.405], [2.474, 9.315, 10.3], [6.4, 5.934, 13.163], [9.304, 1.963, 7.611], [8.712, 1.957, 10.422], [8.743, 6.346, 7.796], [9.842, 10.011, 7.718], [2.795, 2.784, 12.066], [4.4, 3.028, 5.458], [6.88, 8.878, 7.977], [3.531, 5.275, 6.852], [5.034, 3.32, 10.156], [1.469, 4.421, 10.079], [7.236, 1.981, 5.706], [2.794, 10.474, 6.37], [9.833, 9.723, 6.118], [7.792, 6.409, 5.268], [9.175, 2.315, 13.373], [8.454, 1.875, 11.995], [3.943, 6.858, 6.478], [9.693, 0.745, 9.967], [7.516, 4.09, 8.891], [3.582, 5.156, 11.384], [2.828, 7.73, 5.665], [3.059, 2.506, 7.493], [2.815, 0.906, 7.723], [4.266, 3.118, 18.192], [6.766, 5.498, 16.112], [3.866, 0.704, 17.723], [2.45, 5.482, 19.929], [4.148, 0.502, 11.226], [0.568, 5.595, 23.302], [4.906, 0.821, 14.937], [9.371, 4.0, 18.288], [0.498, 1.375, 19.575], [2.319, 8.26, 22.197], [7.567, 5.596, 23.302], [2.283, 2.875, 19.838], [0.483, 7.944, 18.233], [7.569, 6.848, 21.718], [3.938, 5.595, 17.875], [9.318, 8.259, 22.2], [2.289, 3.505, 16.676], [7.566, 4.124, 21.914], [5.815, 3.008, 22.204], [0.567, 9.374, 21.914], [9.316, 4.448, 23.729], [7.569, 0.343, 23.308], [7.566, 1.597, 21.726], [0.464, 0.001, 18.073], [0.568, 0.342, 23.308], [5.822, 9.696, 23.729], [2.318, 4.446, 23.731], [5.771, 4.359, 17.584], [1.713, 7.159, 15.693], [7.57, 9.377, 21.911], [9.221, 5.567, 19.585], [7.538, 6.865, 19.628], [7.984, 7.358, 17.659], [5.812, 1.64, 23.68], [2.297, 0.328, 19.84], [2.316, 6.888, 23.669], [0.604, 6.558, 19.566], [5.817, 6.891, 23.672], [4.066, 5.596, 23.3], [2.351, 8.729, 14.803], [4.064, 4.122, 21.912], [9.316, 9.694, 23.732], [9.319, 1.638, 23.68], [3.772, 1.985, 16.103], [9.153, 8.1, 20.058], [6.423, 4.31, 14.168], [2.315, 1.636, 23.682], [9.235, 9.359, 18.267], [5.815, 4.45, 23.726], [3.902, 1.585, 19.544], [5.19, 3.468, 15.758], [3.611, 9.375, 13.256], [2.315, 3.005, 22.207], [0.567, 6.847, 21.716], [4.068, 6.848, 21.716], [2.32, 9.694, 23.727], [9.394, 9.661, 16.237], [9.32, 6.889, 23.674], [4.363, 8.617, 15.546], [2.653, 7.992, 19.858], [0.567, 1.596, 21.725], [6.074, 5.462, 19.29], [7.501, 10.484, 18.34], [9.316, 3.008, 22.206], [4.152, 6.632, 19.664], [4.064, 1.597, 21.724], [5.82, 8.26, 22.198], [0.825, 5.006, 18.155], [4.07, 0.343, 23.307], [4.072, 9.376, 21.913], [9.344, 2.834, 20.058], [7.664, 1.509, 19.534], [0.568, 4.122, 21.914], [0.854, 9.507, 13.621], [8.263, 3.511, 13.998], [9.062, 9.111, 14.141], [9.365, 0.287, 19.922], [0.962, 5.263, 15.828], [5.787, 7.929, 20.05], [2.246, 1.878, 14.421], [1.074, 6.429, 11.738], [2.305, 0.318, 12.327], [2.102, 10.217, 16.05], [2.316, 9.415, 18.15], [5.141, 9.637, 14.331], [10.432, 2.401, 17.752], [2.624, 4.251, 18.406], [6.795, 7.513, 11.884], [0.251, 2.681, 12.945], [5.808, 2.136, 20.088], [0.251, 0.877, 16.017], [9.254, 5.195, 16.593], [7.46, 3.229, 18.106], [6.766, 9.097, 13.479]]}, "structure_after_r2SCAN": {"cell_angstrom": [10.5, 10.5, 29.0], "elements": "O O O Si O Si O Si O O O Si Si O Si O Si O O Si O O O Si Si O O O Si Si O Si O Si O Si O Si O Si O O Si O Si O O O O Si O O O O O O O O O O Si O Si O Si O O O O O Si O O O O O Hf O Hf Hf Hf Hf O O O O Hf O O Hf O O Hf O O Hf O O Hf O O O Hf O O O O Hf O Hf Hf O O O Hf O Hf O Hf O Hf O O Hf O O O O O O O O O O Hf Hf O Hf O Hf O O Hf O O O Dy O Dy O O O Dy O Dy Ti O Ti Dy O O Dy O O O", "tags": "000101100101110000010110110111000110101010011011010010101100001101010001111121112211212122222212221121112121221222111212111222212112112122122112111111111111111111111", "positions_angstrom": [[5.747, 2.725, 7.612], [1.735, 3.892, 5.643], [0.318, 4.396, 7.79], [6.321, 2.963, 9.103], [6.294, 5.914, 7.472], [4.314, 3.63, 11.52], [9.681, 3.197, 10.006], [0.259, 4.372, 6.162], [9.318, 0.576, 5.381], [9.097, 7.018, 14.826], [5.131, 6.697, 5.376], [10.302, 6.98, 10.98], [10.539, 4.414, 9.397], [1.961, 4.454, 13.819], [8.843, 1.992, 6.042], [10.344, 5.91, 5.759], [7.461, 5.685, 8.574], [9.013, 8.357, 6.021], [1.593, 8.544, 7.745], [5.812, 8.044, 8.596], [6.5, 4.325, 5.421], [5.211, 8.666, 10.064], [9.51, 0.909, 14.248], [5.953, 2.95, 6.023], [1.764, 8.21, 9.312], [9.161, 7.578, 11.939], [3.918, 0.04, 8.608], [9.767, 5.716, 10.066], [2.271, 5.673, 10.712], [4.132, 9.898, 10.05], [9.634, 3.344, 5.552], [9.035, 6.769, 6.223], [1.346, 0.962, 8.414], [1.936, 2.997, 13.261], [5.356, 3.504, 12.727], [6.416, 5.857, 5.842], [0.293, 8.152, 9.971], [2.049, 9.017, 6.263], [7.256, 1.812, 9.751], [10.226, 0.905, 8.445], [6.722, 6.705, 9.651], [4.352, 7.884, 7.715], [3.193, 3.701, 6.371], [2.522, 6.779, 9.541], [8.616, 6.234, 16.103], [0.735, 9.336, 5.405], [2.577, 9.281, 10.301], [6.654, 5.914, 13.076], [9.304, 1.963, 7.611], [8.738, 1.935, 10.407], [8.743, 6.346, 7.796], [9.842, 10.011, 7.718], [2.945, 2.718, 11.947], [4.4, 3.028, 5.458], [6.919, 8.836, 7.914], [3.531, 5.275, 6.852], [5.075, 3.314, 10.1], [1.521, 4.389, 10.063], [7.236, 1.981, 5.706], [2.794, 10.474, 6.37], [9.833, 9.723, 6.118], [7.792, 6.409, 5.268], [9.359, 2.194, 13.3], [8.519, 1.799, 11.98], [3.943, 6.858, 6.478], [9.711, 0.723, 9.962], [7.516, 4.09, 8.891], [3.658, 5.142, 11.354], [2.828, 7.73, 5.665], [3.059, 2.506, 7.493], [2.815, 0.906, 7.723], [4.742, 2.919, 17.999], [7.205, 5.348, 15.961], [4.325, 0.532, 17.457], [2.971, 5.279, 19.716], [4.312, 0.485, 11.172], [1.105, 5.36, 23.062], [5.172, 0.801, 14.607], [9.878, 3.774, 18.077], [1.02, 1.145, 19.33], [2.856, 8.024, 21.958], [8.104, 5.361, 23.062], [2.791, 2.645, 19.624], [0.983, 7.704, 17.973], [8.105, 6.613, 21.479], [4.47, 5.386, 17.677], [9.854, 8.024, 21.961], [2.778, 3.428, 16.456], [8.102, 3.889, 21.675], [6.351, 2.773, 21.965], [1.103, 9.139, 21.675], [9.852, 4.213, 23.49], [8.105, 0.108, 23.068], [8.102, 1.362, 21.487], [0.963, -0.226, 17.831], [1.104, 0.107, 23.069], [6.359, 9.461, 23.49], [2.854, 4.211, 23.492], [6.276, 4.136, 17.403], [2.334, 6.996, 15.618], [8.107, 9.142, 21.671], [9.706, 5.337, 19.372], [8.055, 6.634, 19.406], [8.477, 7.192, 17.463], [6.349, 1.405, 23.441], [2.818, 0.093, 19.584], [2.852, 6.653, 23.43], [1.077, 6.365, 19.344], [6.354, 6.656, 23.432], [4.603, 5.36, 23.061], [2.728, 8.561, 14.597], [4.6, 3.887, 21.672], [9.852, 9.459, 23.493], [9.856, 1.403, 23.441], [4.143, 1.877, 15.907], [9.712, 7.853, 19.834], [6.69, 4.252, 14.017], [2.851, 1.401, 23.443], [9.729, 9.143, 18.052], [6.351, 4.215, 23.487], [4.409, 1.357, 19.303], [5.597, 3.328, 15.598], [3.925, 9.214, 13.057], [2.852, 2.77, 21.967], [1.104, 6.612, 21.477], [4.604, 6.613, 21.477], [2.856, 9.458, 23.488], [9.828, 9.458, 16.053], [9.856, 6.654, 23.434], [4.736, 8.58, 15.397], [3.161, 7.79, 19.622], [1.104, 1.36, 21.485], [6.605, 5.24, 19.096], [7.978, 10.259, 18.146], [9.852, 2.772, 21.966], [4.668, 6.457, 19.43], [4.601, 1.361, 21.485], [6.357, 8.024, 21.958], [1.306, 4.783, 18.003], [4.606, 0.108, 23.068], [4.608, 9.14, 21.674], [9.885, 2.608, 19.823], [8.176, 1.294, 19.297], [1.104, 3.887, 21.675], [1.145, 9.391, 13.544], [8.511, 3.431, 13.925], [9.344, 8.988, 13.967], [9.885, 0.066, 19.691], [1.405, 5.177, 15.724], [6.311, 7.722, 19.824], [2.433, 1.778, 14.275], [1.18, 6.411, 11.714], [2.527, 0.26, 12.307], [2.53, 10.078, 15.803], [2.816, 9.197, 17.859], [5.443, 9.584, 14.134], [10.941, 2.186, 17.498], [3.139, 4.074, 18.227], [6.961, 7.499, 11.791], [0.421, 2.538, 12.813], [6.324, 1.925, 19.841], [0.651, 0.676, 15.772], [9.711, 5.034, 16.432], [7.975, 3.001, 17.884], [7.072, 9.05, 13.378]]}, "notes_on_the_results": {"known_limit": "Where our DFT code holds a lanthanide's 4f shell in the core, it uses pslibrary's PAW files with an added f projector. That projector was set by agreement with VASP, so a repeat in VASP isn't wholly independent. "}, "run_times": ["melt and quench of 2 cells with the learned potential PET-MAD, 64 runs (165 atoms): 1,990 to 5,839 s each on 4 vCPUs (AMD EPYC, Intel Xeon).", "r²SCAN relaxation in our DFT code, 128 runs (165 atoms): 114 to 1,464 s each on 16 vCPUs (AMD EPYC, Intel Xeon).", "HSE06 single point in our DFT code, 4 runs (165 atoms): 517 to 882 s each on 16 vCPUs (AMD EPYC)."]}